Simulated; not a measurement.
{"formula": "BaCeCl5", "space_group": "C2/c", "property": "Bader charges", "method": {"name": "r²SCAN+U (U = 1 eV on Ce), with Bader's analysis of the density", "program": "our DFT code", "known_error": "In our tests on over 100 crystals, our DFT code's and VASP's mean charges of an element differed by 0.01 e in the median, and by about 0.3 e at most, in perchlorates, where our DFT code's match a calculation with all the electrons."}, "notes": ["A Bader charge is not an oxidation state: in a salt it's usually smaller, and in an alloy it also counts how the atoms share the space.", "Our own script averages the atoms' charges, and gives any maximum of the density on a bond between two like atoms of a non-metal or metalloid to those atoms.", "The remaining notes are on the crystal's structure and ground state.", "In our tests on UO₂, CeO₂ and CeF₃, the gap in r²SCAN+U was about 1 to 3 eV too narrow (against the measured gaps in Chen and Kaltsoyannis, J. Phys. Chem. C 126, 11426, 2022; Lukens et al., Chemical Science, 2023; and Itoh et al., Journal of Luminescence, 2009).", "r²SCAN+U can choose the wrong magnetic order, or give one to a crystal that really has none."], "caution": "The crystal's structure or ground state is in some doubt; see the notes after the results.", "values": {"mean_charges_e": {"Ba": 1.66, "Ce": 2.12, "Cl": -0.76}, "mean_basin_volumes_Å3": {"Ba": 26.9, "Ce": 19.2, "Cl": 29.1}}, "structure": {"cell": {"a": 5.579, "b": 19.679, "c": 6.993, "beta": 93.09}, "sites": [["Ba", "4e", 0, 0.1742, 0.25], ["Ce", "4e", 0, 0.4221, 0.25], ["Cl", "4e", 0, 0.8706, 0.25], ["Cl", "8f", 0.0068, 0.3087, 0.9942], ["Cl", "8f", 0.2462, 0.4649, 0.6025]], "relaxed_in": "r²SCAN+U (U = 1 eV on Ce)", "starting_structure": "a calculated one, made by putting other elements into a structure from the Materials Project or the Crystallography Open Database and relaxing it with the learned potential PET-OMat"}, "ground_state": {"method": "r²SCAN+U", "program": "our DFT code", "energy_above_hull_meV_per_atom": 3, "magnetic_order": "ferromagnetic", "kind_of_order_is_decided_in_this_method": false}, "notes_on_the_results": {"notes": ["The remaining notes are on the crystal's structure and ground state.", "The magnetic order is undecided, since the lowest states are too close to rank with confidence.", "The gap depends on the order: in r²SCAN+U and on the same k-points, another state, with opposed spins and no net moment, has a gap that is 0.06 eV wider."]}, "run_times": {"this_property": ["Our DFT code, r²SCAN+U single point with Bader charges (14 atoms, 108 k-points, spin-polarised): 89 s on 16 vCPUs (Intel Xeon)."]}}